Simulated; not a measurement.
{"formula": "Ca5Bi2Sb2", "space_group": "Cmce", "property": "plasma frequency and Fermi velocity", "method": {"name": "r²SCAN+rVV10", "program": "The DFT code and BoltzTraP2 26.3.1", "known_error": "In our tests on 28 metals, its plasma frequencies missed the measured ones by 13% in the median and were mostly too high, most of all in the magnets Fe and FeSn, at 1.7 and 2.6 times the measured."}, "notes": ["BoltzTraP2 interpolated the bands from 207 irreducible k-points. The sums over the Fermi surface are at 300 K, without spin–orbit coupling. The plasma frequency is Drude's, unscreened. All electrons are taken to have one mean free path λ, which isn't calculated. Correlations that make electrons heavier are left out."], "caution": "Some of these results are doubtful; see the notes after them.", "values": {"plasma_frequency_eV": 0.89, "rms_fermi_velocity_1e5_m_per_s": 1.99, "resistivity_times_mean_free_path_1e-16_ohm_m2": 147, "lowest_plasma_frequency_eV": 0.38, "highest_plasma_frequency_eV": 1.12, "resistivity_times_mean_free_path_along_best_axis_1e-16_ohm_m2": 97.6, "resistivity_times_mean_free_path_along_worst_axis_1e-16_ohm_m2": 644}, "structure": {"cell": {"a": 16.3, "b": 8.271, "c": 8.281}, "sites": [["Ca", "4a", 0, 0, 0], ["Ca", "16g", 0.1436, 0.1679, 0.334], ["Bi", "8d", 0.2003, 0, 0], ["Sb", "8f", 0, 0.1235, 0.6239]], "relaxed_in": "r²SCAN+rVV10", "starting_structure": "a calculated one from the Alexandria database"}, "ground_state": {"method": "r²SCAN+rVV10", "program": "dft", "energy_above_hull_meV_per_atom": 13, "magnetic_order": "none"}, "notes_on_the_results": {"notes": ["The plasma frequency is 1.12 eV along c, 0.99 along b and 0.38 along a, with a root mean square of 0.89. On their own k-mesh, these sums have 0.24 states per eV and atom at the Fermi level.", "The resistivity times λ is 97.6 × 10⁻¹⁶ Ω m² along c, 116 along b and 644 along a, with a harmonic mean of 147.", "In this method it has few carriers, whose number rests on a slight overlap of the bands, so these figures are only rough.", "The remaining notes are on the crystal's structure and ground state.", "Spin–orbit coupling takes the ground state's density of states at the Fermi level from 0.22 to 0.30 per eV per atom."]}, "run_times": {"this_property": ["r²SCAN+rVV10 single point with band energies, 5 runs (18 atoms, 90 k-points): from 18 s (bands at 36 k-points) to 1.9 min (bands at 320 k-points) on 16 vCPUs (AMD EPYC), summing to 5.3 min.", "BoltzTraP2, band interpolation and Boltzmann transport, 3 runs (18 atoms, 4 bands): from 3 s (36 irreducible k-points) to 3 s (207 irreducible k-points) on 4 vCPUs (AMD EPYC), summing to 9 s.", "Together these used 86 vCPU-minutes."]}}